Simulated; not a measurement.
{"material": "amorphous La₂Hf₂O₇", "defect": "In in place of Hf", "method": "These results are calculated by density functional theory, in the hybrid HSE06 unless a key names another functional. The film is modelled by 6 periodic cells, with no surface, which were chosen from 8 for a low energy and a wide gap. First the learned potential PET-MAD-S 1.6 quenched them from the melt at about 80 K/ps, with springs to keep hot anions from pairing. r²SCAN then aged each by keeping whichever of over 100 local disturbances lowered it, and r²SCAN+rVV10 relaxed it to zero stress. Plain r²SCAN then relaxed its atoms once more. Each site is a random Hf atom of a cell. The film only relaxes about the defect, and isn't melted or annealed with it, so an impurity that was there during growth may be bonded otherwise. Our plane-wave PAW DFT code relaxed each charge at fixed volume and spin, first in r²SCAN (500 eV) from distorted starts and from the neighbouring charges' structures, and then in HSE06 (450 eV) from the best of those, at Γ. Spin–orbit coupling and zero-point motion are left out. Charged cells have Kumagai and Oba's correction, and vertical levels that of Gake et al., both in our own code, with the film's dielectric constants from perturbation theory in r²SCAN, at Γ in one to three of its cells.", "known_error": "In our tests, mostly on vacancies, H and main-group guests in oxides and nitrides, a site's thermodynamic level in HSE06 moved by 0.05 eV in VASP at the same structures (root mean square), by 0.2 in a cell four times as large, and by 0.2 with 60% more starts, which moved a mean of six sites by 0.1. Most hardly moved, and a few by 1 eV or more. Those starts moved HSE06's vertical levels by 0.4 eV, and formation energies in both HSE06 and r²SCAN by 0.2, apart from two sites in Si₃N₄. Where we compared them, HSE06's gaps of such cells lay from about 1.5 eV under measured ones (SiO₂ and AlN) to about 1 over (Nb₂O₅), so whether a level near an edge is in a real film's gap isn't settled.", "check_against_measurements": "In HSE06, eleven vertical levels in amorphous oxides were 0.9 eV from measured absorption, photoemission and detrapping energies (root mean square), which misses our bar of 0.6, though an absorption also has the attraction that these leave out. The error in a change was 1.2 eV, against 2.1 for predicting none. HSE06's thermodynamic levels in two silicate glasses failed against redox potentials in melts: under 80% of pairs were in order, and changes were worse than predicting none. A melt compensates each charge and these cells don't, and the errors follow the defect's charge, by about 1 eV for each unit.", "definitions": "A level is the Fermi level at which two relaxed charges are equal in energy, whatever barrier lies between them. A vertical level keeps the atoms of its first charge, and has no attraction between electron and hole. Each method's edges are its own highest filled and lowest empty levels of the same cell with nothing added. They can be tail states, and they and the film's own traps can lie on the miscoordinated atoms that a fast quench leaves. U is the level at which a charge gains an electron less that at which it loses one. It is given only at sites where every carrier is on or beside the defect, and the spin on the In changes in both steps with no bond between anions made or broken, so its mean needn't be the difference of the mean levels. A carrier counts as spread if under about half of it lies in a sphere of 15 atoms' volume. So small a cell can't hold a shallow, hydrogen-like state. A state with no unpaired electron is spin-restricted. Each method has its own state of each charge, which is the lowest that it found, except that one with a spread carrier has to be 0.7 eV lower to count, and one with a carrier trapped elsewhere 0.5 eV. Charges that weren't tried can be lower, as the film itself can trap further carriers. A bond is any contact within 0.45 Å of the covalent radii's sum that no third atom bridges at over 80°. Formation energies have the Fermi level at the method's own valence edge, and exchange atoms with tetragonal In and hcp Hf. They leave out what the glass itself gained, where undoing the defect shows a gain. If the In held all the change, its formal valence would be the charge plus 4. An atom's spin or share is that in its Voronoi cell.", "charges_tried": ["0", "−1", "−2", "−3"], "site": "3 of 6", "place_angstrom": [8.32, 0.22, 1.72], "bonds_of_the_Hf_that_was_there_in_r2scan": "O at 2.05, O at 2.11, O at 2.13, O at 2.18, O at 2.20, O at 2.27, O at 2.31 Å", "the_host_cells_atoms_by_number_of_bonds_in_r2scan": {"Hf": {"5": 3, "6": 16, "7": 1}, "La": {"5": 1, "6": 3, "7": 7, "8": 8, "9": 1}, "O": {"3": 20, "4": 47, "5": 3}}, "structure_before_relaxing_made_from_the_r2scan_host": {"lattice_angstrom": [[11.878, 0.213, 0.035], [0.215, 11.761, 0.107], [0.031, 0.102, 11.601]], "positions_angstrom": {"Hf1": [8.9, 5.42, 9.93], "Hf2": [9.6, 3.2, 1.26], "Hf3": [8.86, 8.99, 3.37], "Hf4": [3.09, 10.81, 6.84], "Hf5": [11.25, 7.83, 5.2], "Hf6": [8.63, 0.11, 5.78], "Hf7": [8.34, 3.37, 7.38], "Hf8": [8.2, 1.29, 10.08], "Hf9": [3.01, 11.13, 1.53], "Hf10": [10.87, 5.51, 7.36], "Hf11": [6.69, 7.65, 9.82], "Hf12": [4.72, 1.98, 1.8], "Hf13": [6.96, 2.97, 3.93], "Hf14": [0.87, 2.73, 1.65], "Hf15": [2.46, 3.64, 7.59], "Hf16": [12.36, 8.85, 8.2], "Hf17": [5.81, 8.55, 2.03], "Hf18": [3.46, 4.99, 1.31], "Hf19": [4.3, 4.86, 4.51], "La20": [11.92, 11.23, 11.11], "La21": [5.7, 1.19, 7.35], "La22": [5.98, 11.13, 4.28], "La23": [7.05, 5.65, 1.49], "La24": [11.6, 6.52, 1.8], "La25": [3.09, 8.28, 11.35], "La26": [5.18, 4.05, 9.68], "La27": [0.02, 12.08, 7.2], "La28": [9.1, 9.24, 11.42], "La29": [11.3, 2.83, 9.51], "La30": [7.27, 6.34, 5.54], "La31": [2.79, 1.07, 9.82], "La32": [2.66, 8.25, 4.17], "La33": [1.42, 5.57, 10.1], "La34": [-1.32, 3.19, 4.52], "La35": [8.71, 8.99, 7.62], "La36": [4.11, 7.35, 7.68], "La37": [5.72, 10.82, 10.55], "La38": [2.62, 1.7, 4.64], "La39": [11.44, -0.19, 3.33], "O40": [7.03, 1.4, 5.2], "O41": [1.76, 3.27, 9.64], "O42": [10.84, 7.6, 7.4], "O43": [2.39, 10.52, -0.37], "O44": [8.33, 1.93, 0.34], "O45": [7.36, 10.03, 2.22], "O46": [9.73, 1.57, 2.54], "O47": [10.02, 0.65, 9.77], "O48": [0.94, 5.0, 7.61], "O49": [10.21, 10.87, 1.39], "O50": [0.65, 0.71, 9.46], "O51": [1.02, 7.27, 0.22], "O52": [3.57, 5.73, 11.05], "O53": [6.6, 7.38, 7.77], "O54": [8.24, 3.83, 5.38], "O55": [6.61, 1.35, 2.47], "O56": [8.28, 1.33, 7.6], "O57": [9.63, 7.95, 1.83], "O58": [4.84, 8.41, 9.79], "O59": [9.13, 5.0, 0.32], "O60": [3.68, 9.11, 6.22], "O61": [1.93, 9.9, 2.62], "O62": [4.82, 9.22, 3.61], "O63": [3.64, 5.18, 8.39], "O64": [3.09, 3.83, 5.69], "O65": [1.45, 10.37, 8.0], "O66": [6.83, 5.65, 10.36], "O67": [10.8, 9.4, 4.0], "O68": [7.43, 9.58, 9.54], "O69": [8.7, 3.3, 9.53], "O70": [5.19, 3.88, 1.0], "O71": [4.59, 9.8, 0.91], "O72": [10.36, 1.11, 5.24], "O73": [10.9, 5.29, 9.55], "O74": [10.77, 5.75, 5.37], "O75": [11.31, 2.68, 0.22], "O76": [8.23, 3.85, 2.61], "O77": [10.13, 10.65, 6.89], "O78": [1.21, 0.68, 1.27], "O79": [7.32, 10.61, 6.35], "O80": [3.87, 0.41, 2.86], "O81": [4.89, 2.86, 3.86], "O82": [4.78, 6.4, 5.62], "O83": [0.61, 7.05, 3.71], "O84": [8.97, 8.03, 5.23], "O85": [11.13, 9.45, 9.7], "O86": [3.12, 5.68, 3.22], "O87": [3.99, 2.48, 8.36], "O88": [1.44, 4.62, 0.89], "O89": [6.41, 3.6, 7.66], "O90": [7.94, 11.42, 11.49], "O91": [1.64, 11.42, 5.45], "O92": [8.78, 5.41, 7.77], "O93": [8.81, 7.41, 9.81], "O94": [6.26, 4.95, 3.9], "O95": [1.96, 7.69, 9.03], "O96": [2.93, 2.95, 2.04], "O97": [4.73, 6.87, 1.54], "O98": [4.23, 11.32, 8.5], "O99": [11.12, 4.16, 2.37], "O100": [0.59, 2.06, 3.55], "O101": [10.52, 3.43, 7.15], "O102": [0.98, 8.34, 6.09], "O103": [6.22, 1.19, 9.64], "O104": [4.39, 12.73, 11.95], "O105": [6.98, 8.09, 11.87], "O106": [1.58, 1.91, 6.97], "O107": [7.24, 7.52, 3.21], "O108": [8.74, 11.14, 3.92], "O109": [4.19, 0.26, 5.72], "In110": [8.32, 0.22, 1.72]}}, "gap_in_hse06_ev": 5.34, "gap_in_r2scan_ev": 4.25, "levels": [{"charges": "0/−1", "above_valence_edge_in_hse06_ev": 0.75, "below_conduction_edge_in_hse06_ev": 4.59, "above_valence_edge_in_r2scan_ev": 0.13, "notes_on_hse06": ["Here the spin changes on the atoms beside the In, and hardly on the In itself."]}, {"charges": "−1/−2", "above_valence_edge_in_hse06_ev": 4.8, "below_conduction_edge_in_hse06_ev": 0.54, "above_valence_edge_in_r2scan_ev": 4.14}, {"charges": "−2/−3", "above_valence_edge_in_hse06_ev": 3.34, "below_conduction_edge_in_hse06_ev": 2.0, "above_valence_edge_in_r2scan_ev": 2.72}, {"charges": "−1/−3", "above_valence_edge_in_hse06_ev": 4.07, "below_conduction_edge_in_hse06_ev": 1.27, "above_valence_edge_in_r2scan_ev": 3.43}], "vertical_levels": [{"from_charge": "0", "to_charge": "−1", "above_valence_edge_in_hse06_ev": 2.44, "below_conduction_edge_in_hse06_ev": 2.91}, {"from_charge": "−2", "to_charge": "−1", "above_valence_edge_in_hse06_ev": 2.7, "below_conduction_edge_in_hse06_ev": 2.64}, {"from_charge": "−2", "to_charge": "−3", "above_valence_edge_in_hse06_ev": 5.0, "below_conduction_edge_in_hse06_ev": 0.34}, {"from_charge": "−3", "to_charge": "−2", "above_valence_edge_in_hse06_ev": 2.0, "below_conduction_edge_in_hse06_ev": 3.35}], "u_by_charge_in_hse06_ev": {"−2": -1.46}, "states_in_hse06": [{"charge": "0", "unpaired_electrons": 1, "carriers": "on or beside the defect", "lowest_of_the_charges_tried_at_fermi_levels": "below 0.75 eV", "formation_energy_in_r2scan_ev": 7.98, "bonds_of_the_added_In": "O at 2.14, O at 2.16, O at 2.18, O at 2.23, O at 2.28, O at 2.36, O at 2.44 Å", "atoms_with_most_spin": [{"atom": "O49", "spin": 0.5, "from_the_added_atom_angstrom": 2.2, "bonds": "In at 2.23, La at 2.51, La at 2.53, La at 2.78 Å"}, {"atom": "O46", "spin": 0.48, "from_the_added_atom_angstrom": 2.2, "bonds": "In at 2.18, Hf at 2.19, La at 2.47, La at 3.15 Å"}], "other_minima": [{"uncorrected_energy_over_this_in_hse06_ev": 0.16, "unpaired_electrons": 1}, {"uncorrected_energy_over_this_in_hse06_ev": 0.3, "unpaired_electrons": 1, "carriers": "some trapped elsewhere in the film"}], "unpaired_electrons_tried_in_either_method": [1], "starts": {"HSE06": 4, "r²SCAN": 9}, "largest_force_ev_per_angstrom": 0.027, "relaxed_positions_of_atoms_that_moved_over_0.15_angstrom": {"O44": [8.22, 2.07, 0.27], "O46": [9.92, 1.33, 2.3], "O49": [10.35, 10.96, 1.45], "O76": [8.39, 3.65, 2.72], "O108": [8.59, 11.02, 4.05], "In110": [8.17, 0.19, 1.7]}}, {"charge": "−1", "unpaired_electrons": 0, "lowest_of_the_charges_tried_at_fermi_levels": "above 0.75 eV and below 4.07 eV", "formation_energy_in_r2scan_ev": 8.11, "correction_included_in_hse06_ev": 0.18, "bonds_of_the_added_In": "O at 2.18, O at 2.18, O at 2.20, O at 2.23, O at 2.30, O at 2.38, O at 2.42 Å", "unpaired_electrons_tried_in_either_method": [0], "starts": {"HSE06": 1, "r²SCAN": 10}, "largest_force_ev_per_angstrom": 0.004, "relaxed_positions_of_atoms_that_moved_over_0.15_angstrom": {"La39": [11.31, -0.2, 3.25]}}, {"charge": "−2", "unpaired_electrons": 1, "carriers": "on or beside the defect", "formation_energy_in_r2scan_ev": 12.25, "correction_included_in_hse06_ev": 0.44, "bonds_of_the_added_In": "O at 2.19, O at 2.22, O at 2.31, O at 2.35 Å", "atoms_with_most_spin": [{"atom": "In110", "spin": 0.45}, {"atom": "O46", "spin": 0.11, "from_the_added_atom_angstrom": 2.3, "bonds": "Hf at 2.03, In at 2.35, La at 2.37, La at 2.76 Å"}], "other_minima": [{"uncorrected_energy_over_this_in_hse06_ev": -0.06, "unpaired_electrons": 1, "carriers": "some trapped elsewhere in the film"}], "unpaired_electrons_tried_in_either_method": [1], "starts": {"HSE06": 2, "r²SCAN": 13}, "largest_force_ev_per_angstrom": 0.011, "relaxed_positions_of_atoms_that_moved_over_0.15_angstrom": {"Hf3": [8.55, 8.82, 3.61], "Hf5": [11.14, 7.78, 5.11], "Hf6": [8.57, -0.04, 6.01], "Hf11": [6.61, 7.55, 9.99], "Hf12": [4.65, 2.17, 1.79], "Hf16": [12.37, 8.81, 8.01], "Hf17": [5.59, 8.58, 2.07], "Hf18": [3.39, 5.2, 1.39], "La20": [11.86, 11.01, 10.82], "La22": [5.95, 11.32, 4.06], "La23": [7.36, 5.76, 1.79], "La24": [11.47, 6.54, 1.69], "La27": [0.11, 12.05, 6.99], "La28": [8.84, 9.24, 11.8], "La30": [7.27, 6.21, 5.85], "La35": [8.83, 8.99, 7.97], "La39": [11.37, -0.33, 3.02], "O44": [8.3, 2.13, 0.28], "O45": [7.3, 9.82, 2.18], "O46": [10.17, 1.61, 2.37], "O47": [10.02, 0.72, 9.91], "O49": [10.5, 10.62, 1.14], "O50": [0.61, 0.67, 9.27], "O51": [0.86, 7.34, 0.08], "O53": [6.62, 7.37, 7.93], "O55": [6.49, 1.52, 2.45], "O56": [8.36, 1.39, 7.72], "O57": [9.27, 7.6, 2.03], "O60": [3.6, 8.94, 6.22], "O62": [4.66, 9.41, 3.61], "O67": [10.53, 9.35, 3.92], "O68": [7.37, 9.43, 9.87], "O70": [5.13, 4.1, 1.15], "O71": [4.62, 9.96, 0.86], "O72": [10.2, 0.99, 5.19], "O75": [11.42, 2.94, 0.17], "O76": [8.4, 3.72, 2.75], "O79": [7.42, 10.83, 7.31], "O80": [3.81, 0.53, 2.8], "O82": [4.91, 6.22, 5.84], "O83": [0.5, 7.12, 3.56], "O84": [8.9, 7.81, 5.36], "O85": [11.03, 9.39, 9.4], "O86": [3.19, 5.75, 3.41], "O93": [8.79, 7.41, 10.05], "O96": [2.89, 3.13, 2.18], "O97": [4.06, 7.27, 1.64], "O100": [0.65, 2.19, 3.67], "O102": [0.87, 8.38, 5.91], "O104": [4.29, 12.96, 11.91], "O105": [6.73, 7.78, 12.08], "O107": [6.89, 7.49, 3.4], "O108": [8.08, 10.5, 4.66], "In110": [8.32, 0.36, 1.63]}}, {"charge": "−3", "unpaired_electrons": 0, "carriers": "on or beside the defect", "lowest_of_the_charges_tried_at_fermi_levels": "above 4.07 eV", "formation_energy_in_r2scan_ev": 14.97, "correction_included_in_hse06_ev": 0.85, "bonds_of_the_added_In": "O at 2.23, O at 2.26, O at 2.31, La at 3.29 Å", "unpaired_electrons_tried_in_either_method": [0, 2], "starts": {"HSE06": 1, "r²SCAN": 32}, "largest_force_ev_per_angstrom": 0.018, "relaxed_positions_of_atoms_that_moved_over_0.15_angstrom": {"Hf2": [9.76, 3.23, 1.19], "Hf3": [8.49, 8.82, 3.61], "Hf5": [11.11, 7.77, 5.05], "Hf6": [8.56, -0.03, 5.99], "Hf11": [6.64, 7.55, 9.99], "Hf12": [4.64, 2.16, 1.75], "Hf14": [0.81, 2.86, 1.8], "Hf16": [12.41, 8.77, 7.9], "Hf17": [5.55, 8.55, 2.07], "Hf18": [3.37, 5.17, 1.38], "La20": [11.93, 10.9, 10.6], "La22": [5.91, 11.3, 4.06], "La23": [7.4, 5.76, 1.78], "La24": [11.45, 6.62, 1.6], "La27": [0.12, 12.09, 6.87], "La28": [8.84, 9.3, 11.83], "La30": [7.3, 6.17, 5.86], "La32": [2.56, 8.23, 4.01], "La35": [8.85, 9.0, 7.95], "La39": [11.3, -0.42, 2.75], "O42": [10.87, 7.52, 7.23], "O44": [8.34, 2.14, 0.3], "O45": [7.23, 9.8, 2.2], "O46": [10.74, 1.88, 2.33], "O47": [10.03, 0.68, 9.96], "O49": [10.8, 10.29, 0.95], "O50": [0.62, 0.68, 9.17], "O51": [0.89, 7.35, -0.04], "O53": [6.66, 7.38, 7.92], "O55": [6.46, 1.48, 2.44], "O56": [8.4, 1.38, 7.7], "O57": [9.2, 7.58, 2.01], "O60": [3.58, 8.95, 6.22], "O61": [1.87, 9.93, 2.47], "O62": [4.63, 9.39, 3.6], "O64": [3.24, 3.81, 5.75], "O66": [6.9, 5.53, 10.26], "O67": [10.46, 9.33, 3.86], "O68": [7.4, 9.44, 9.89], "O70": [5.15, 4.08, 1.1], "O71": [4.62, 9.94, 0.84], "O72": [10.15, 1.04, 5.15], "O75": [11.46, 3.08, 0.09], "O76": [8.45, 3.61, 2.75], "O78": [1.28, 0.83, 1.38], "O79": [7.44, 10.85, 7.36], "O80": [3.82, 0.52, 2.78], "O82": [4.96, 6.23, 5.82], "O83": [0.48, 7.13, 3.5], "O84": [8.89, 7.79, 5.34], "O85": [11.01, 9.3, 9.26], "O86": [3.2, 5.72, 3.4], "O88": [1.43, 4.79, 0.96], "O91": [1.81, 11.42, 5.42], "O93": [8.81, 7.42, 10.07], "O94": [6.39, 4.88, 3.91], "O95": [1.96, 7.65, 8.86], "O96": [2.9, 3.12, 2.08], "O97": [3.99, 7.27, 1.64], "O99": [11.09, 4.43, 2.37], "O100": [0.8, 2.6, 3.81], "O102": [0.86, 8.38, 5.82], "O103": [6.21, 1.35, 9.67], "O104": [4.32, 12.92, 11.88], "O105": [6.69, 7.73, 12.08], "O107": [6.85, 7.47, 3.39], "O108": [8.0, 10.44, 4.72], "In110": [8.26, 0.36, 1.75]}}]}